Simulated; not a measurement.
{"formula": "HgBr2", "space_group": "P-3m1", "property": "spontaneous polarisation and its reversal", "method": {"name": "the symmetry of the structure as r²SCAN+rVV10 relaxed it, within 0.03 Å", "program": "dft", "known_error": "A shallow polar well can be lost in this method, as that of SbSI, a real ferroelectric, was in our tests."}, "notes": ["The values leave out spin–orbit coupling.", "The remaining notes are on the crystal's structure and ground state.", "The gap of a halide in r²SCAN+rVV10 is typically 25 to 35% too narrow, by our tests.", "With spin–orbit coupling a gap in r²SCAN+rVV10 is usually too narrow, so it needn't be nearer the real one than the gap without."], "values": {"spontaneous_polarisation_μC_per_cm2": 0}, "structure": {"cell": {"a": 4.036, "c": 6.243}, "sites": [["Hg", "1a", 0, 0, 0], ["Br", "2d", "1/3", "2/3", 0.2551]], "relaxed_in": "r²SCAN+rVV10", "starting_structure": "a calculated one from the Materials Project"}, "ground_state": {"method": "r²SCAN+rVV10", "program": "dft", "energy_above_hull_meV_per_atom": 19, "magnetic_order": "none"}, "notes_on_the_results": {"notes": ["The polar starting structure relaxes into one that isn't polar, and so has nothing to reverse.", "The remaining notes are on the crystal's structure and ground state.", "The crystal's relaxation began in space group P3 with 9 atoms in the primitive cell, and ended within 0.03 Å of the higher symmetry of space group P-3m1.", "The crystal lies 19 meV per atom above another structure of this formula, a measured one (COD 1536375) in space group Cmc2_1."]}}